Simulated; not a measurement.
{"formula": "Cu2ZnSiTeS3", "space_group": "Cm", "property": "point defect", "of": {"defect": "P on Si's site"}, "method": {"name": "r²SCAN supercell at one k-point, searched from several starting structures in PBEsol, corrected for its size, and set against HSE06's band edges", "program": "VASP 6.6.1, with our DFT code for the band edges and the permittivity, and pydefect 0.10.1 for the correction"}, "notes": ["Charges from +1 to −1 were calculated, in a supercell of 48 atoms whose images lie 10.1 Å apart. There, at one mean-value k-point, away from Γ, VASP relaxed eleven defect structures with PBEsol, and then, with r²SCAN, the best at each charge that the defect held. A relaxation stops, often at its first step in the second functional, once it is predicted to gain under 4 meV more in the first or 8 meV in the second, and that gain is counted. One that runs out of steps may have up to 50 meV left. The size correction (after Kumagai and Oba) uses a static permittivity of 9.5 to 10.7 by axis.", "The remaining notes are on the crystal's structure and ground state.", "r²SCAN puts Cu's and Ag's filled d levels too high, so such a compound's gap is typically 0.6 to 1.1 eV too narrow, and can close."], "caution": "Some of these results are doubtful; see the notes after them.", "values": {"host_band_gap_eV": 1.85, "stable_charges": [1, 0, -1], "transition_levels": [{"charges": "+1/0", "above_valence_band_eV": 0.88, "below_conduction_band_eV": 0.97}, {"charges": "0/-1", "above_valence_band_eV": 1.09, "below_conduction_band_eV": 0.76}], "formation_energy_with_fermi_level_at_valence_band_top_eV": {"+1": 1.63, "0": 2.51, "-1": 3.6}, "formation_energy_with_fermi_level_in_mid_gap_eV": 2.51, "growth_for_these_energies": {"favours_the_defect": "most", "chemical_potentials_from_elements_at_0_K_eV": {"P": -0.41, "Si": -0.18}, "in_equilibrium_with": ["the phases into which the crystal would decompose, in its place", "solid Cu₄Si from our own calculations", "solid SiS₂ from the Materials Project", "solid ZnTe from the Materials Project", "solid Cu₃SiTe₄ from Alexandria", "solid Cu₂ZnSiS₄ from the Materials Project", "solid CuSi₂P₃ from Alexandria"]}, "unpaired_electrons": {"+1": 0, "0": 1, "-1": 0}, "capture_of_a_carrier": {"charge_before": 1, "captures": "electron", "zero_phonon_line_eV": 0.96, "relaxation_energy_eV": 0.46, "mean_phonon_energy_meV": 30, "huang_rhys_factor": 15.4, "classical_barrier_to_nonradiative_capture_eV": 0.14, "emission_peak_if_radiative_eV": 0.51, "emission_width_at_300_K_eV": 0.38}}, "structure": {"cell": {"a": 7.723, "b": 7.565, "c": 6.612, "beta": 124.77}, "sites": [["Cu", "4b", 0, 0.2187, 0], ["Zn", "2a", 0.4912, 0, 0.46], ["Si", "2a", 0.9632, 0, 0.4617], ["Te", "2a", 0.3554, 0, 0.7403], ["S", "2a", 0.8618, 0, 0.7052], ["S", "4b", 0.3581, 0.2681, 0.2246]], "relaxed_in": "r²SCAN", "starting_structure": "a calculated one from the Open Quantum Materials Database"}, "ground_state": {"method": "r²SCAN", "program": "our DFT code", "energy_above_hull_meV_per_atom": 50, "magnetic_order": "none"}, "notes_on_the_results": {"notes": ["Aligned by the mean electrostatic potential, HSE06's valence-band top lies 0.56 eV below r²SCAN's, and its conduction-band bottom 0.11 eV above r²SCAN's, whose gap is 1.18 eV with the supercell's settings. These values leave out spin–orbit coupling, which hardly changes the ground state's gap. Unless it is said below, a deep level stays put while those edges move, so its depth changes by that edge's shift.", "At a charge of +1, it has 3 S at 2.11 to 2.15 Å and 1 Te at 2.48 Å, where Si had 3 S at 2.17 Å and 1 Te at 2.49 Å. At a charge of 0, with one unpaired electron and 66% of the atoms' spin on three S and one P, it has 3 S at 2.18 to 2.33 Å and 1 Te at 2.51 Å, where Si had 3 S at 2.17 Å and 1 Te at 2.49 Å. At a charge of −1, it has 3 S at 2.24 to 2.46 Å and 1 Te at 2.58 Å, where Si had 3 S at 2.17 Å and 1 Te at 2.49 Å, and lies 0.3 Å off the site.", "These energies put the crystal 50 meV per atom above its competing phases of other formulas, so it is taken as level with them, which narrows the chemical potentials' range or fixes them.", "At a charge of +1 the defect can capture an electron from the conduction-band bottom, which frees 0.96 eV. The atoms then move, by 2.8 amu^½ Å in mass-weighted distance, and give 0.46 eV to phonons, so the emission peaks at 0.51 eV. Of that relaxation, 0.06 eV is the correction for the cell's size, mostly for the ions' polarisation beyond it. The motion and its forces are only those within the cell. By the forces that set off that motion, the phonons' mean energy is 30 meV, and so the Huang–Rhys factor is 15. That makes the band 0.28 eV wide at half its height in the cold, and 0.38 eV at 300 K. The two states' parabolas cross 0.14 eV up, which is the classical barrier to capture without light. Any error in HSE06's gap passes into these energies. Stiff modes rule the phonons' mean energy, so the Huang–Rhys factor is a lower bound. In our tests in GaN, this method's emission peaks were 0.15 to 0.9 eV too low.", "No growth is in equilibrium with so unstable a crystal. Its own atoms' chemical potentials are on average 0.05 eV higher than those that are used, and one element's may be many times that, which would shift the formation energies, but not the levels.", "The charge 0 is stable by only 0.10 eV, which is within this method's error, so it may not be stable at all. Only the nearest neighbours are listed, so longer bonds may be left out."], "on_the_method": {"known_error": "Twenty donors' levels were 0.15 eV from measured ones on average, but the seven deeper than 0.1 eV were 0.4 off and the worst 1.4; formation energies were 0.5 eV off for Schottky and Frenkel pairs, nearly all in halides, and a like calculation of neutral oxygen vacancies was 0.8 eV off."}}, "run_times": {"this_property": ["Our DFT code, r²SCAN single point (8 atoms, 60 k-points): 8 s on 4 vCPUs (AMD EPYC).", "Our DFT code, HSE06 single point with band energies (8 atoms, 100 k-points, bands at 3 k-points): 75 s on 16 vCPUs (AMD EPYC).", "Our DFT code, r²SCAN single point with band energies (8 atoms, 128 k-points, bands at 4 k-points): 14 s on 4 vCPUs (AMD EPYC).", "Our DFT code, r²SCAN DFPT Γ-point phonons, permittivity and Born charges with their ground state (8 atoms, 128 k-points, further k-points of its own for the field's response): 55 s on 16 vCPUs (AMD EPYC).", "pydefect, finite-size charge corrections, 11 runs: 2 to 3 s each on 4 vCPUs (AMD EPYC), summing to 30 s.", "Its runs, timed or not, include those on the perfect crystal, and any on an element, but not those behind its hull of competing phases."]}}